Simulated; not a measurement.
{"material": "amorphous Fe₆₇B₃₃", "nominal_atomic_percent": {"B": 33.0, "Fe": 67.0}, "how_its_cells_were_made": "The learned potential PET-OMat-S 1.0 cooled 4 melts of about 100 atoms (starting temperature 2300 to 2600 K) at 63 to 72 K/ps, with its pressure corrected to DFT's, to 45% of their starting temperature, and then to 300 K in a few ps. VASP, in r²SCAN at one k-point, with collinear spin from a ferromagnetic start, then relaxed each glass's atoms and volume at 0 K. So fast a quench leaves more disorder than a real glass has, and the composition may really crystallise or unmix.", "cell": "Number 1 of 4. One cell's values scatter about the glass's.", "atoms_in_the_cell": {"B": 32, "Fe": 65}, "structure": {"method": "A learned potential's quench, relaxed in r²SCAN by VASP.", "cubic_cell_side_angstrom": 9.775, "positions_angstrom": {"B": [[2.55, 0.67, 2.13], [0.12, 3.49, 0.16], [5.41, 4.88, 3.67], [5.73, 0.27, 2.72], [2.24, 7.82, 6.94], [4.17, 7.88, 4.2], [7.13, 4.62, 3.27], [8.4, 7.35, 4.16], [0.47, 9.53, 5.04], [6.5, 6.09, 7.08], [7.41, 6.62, 5.53], [2.41, 4.58, 3.53], [7.14, 0.91, 3.68], [2.93, 2.63, 5.72], [0.52, 9.51, 8.96], [5.92, 0.36, 6.4], [4.3, 3.1, 6.68], [7.61, 6.78, 8.42], [4.88, 4.91, 9.6], [3.24, 8.98, 8.01], [1.57, 2.14, 6.78], [4.09, 8.26, 9.64], [7.3, 8.54, 8.77], [6.61, 1.22, 9.35], [6.75, 7.24, 1.57], [7.92, 2.96, 7.1], [8.9, 0.05, 1.96], [8.76, 3.63, 5.77], [4.88, 1.44, 9.29], [0.63, 5.24, 6.05], [3.3, 5.23, 8.64], [2.22, 5.59, 2.07]], "Fe": [[4.76, 1.65, 5.19], [2.0, 2.38, 1.12], [0.95, 9.67, 1.11], [7.44, 8.75, 2.78], [0.71, 1.12, 3.36], [4.04, 8.91, 6.11], [8.24, 9.33, 5.14], [0.08, 3.71, 7.68], [5.86, 2.85, 3.24], [3.83, 4.11, 1.85], [5.31, 9.47, 8.27], [4.92, 7.96, 2.14], [1.77, 4.68, 0.11], [8.47, 6.17, 2.33], [0.62, 4.1, 2.35], [3.51, 6.37, 0.61], [9.08, 5.42, 9.54], [8.75, 5.26, 4.53], [6.59, 4.32, 5.54], [5.94, 2.3, 7.6], [3.98, 4.2, 4.89], [5.84, 3.13, 0.42], [6.5, 6.62, 3.66], [7.18, 1.41, 1.69], [0.82, 6.77, 1.16], [2.49, 8.16, 2.27], [1.93, 8.02, 9.24], [4.0, 7.03, 7.82], [2.61, 6.11, 5.73], [7.96, 3.91, 1.42], [1.11, 3.54, 4.93], [5.9, 9.05, 4.6], [2.87, 2.47, 3.47], [6.68, 8.14, 6.84], [2.22, 0.89, 5.17], [3.14, 0.4, 0.02], [5.83, 6.94, 9.43], [8.44, 2.89, 3.72], [9.43, 1.98, 1.43], [8.51, 0.31, 9.68], [1.02, 6.21, 3.73], [3.79, 6.15, 3.33], [2.42, 4.06, 7.14], [1.26, 9.62, 7.09], [8.53, 7.92, 0.67], [5.13, 6.53, 5.54], [3.46, 1.29, 7.47], [0.09, 8.39, 3.15], [9.54, 1.64, 5.96], [2.12, 8.32, 4.72], [3.82, 0.04, 3.54], [8.16, 2.6, 9.11], [0.12, 7.38, 5.79], [6.13, 9.21, 0.65], [0.93, 1.76, 8.78], [3.65, 3.13, 9.11], [6.95, 4.67, 8.63], [4.46, 1.53, 1.65], [1.26, 6.12, 7.9], [7.15, 1.82, 5.45], [9.3, 7.93, 8.11], [4.86, 4.82, 7.44], [8.56, 5.66, 6.96], [7.81, 0.59, 7.49], [5.91, 5.35, 1.62]]}}, "density": {"method": "The volume that VASP's r²SCAN gave after the learned potential's quench.", "known_error": "Against 31 measured amorphous metals it was 3% high on average, and its root-mean-square error in a change was 9%.", "g_per_cm3": 7.07}}